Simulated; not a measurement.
{"formula": "Mn2Pd9Ga", "space_group": "P4/mmm", "property": "relaxed structure and formation energy", "method": {"name": "r²SCAN", "program": "dft", "known_error": "On magnetic metals in our tests, it missed measured formation enthalpies by 0.08 eV per atom and volumes by 2% on average. Its competing phases and elements may have used any of our builds. Put on one zero, their energies agreed within 0.13 meV per atom in nine of ten, but about one magnetic run in fifty ended in another state."}, "notes": ["A learned potential took the relaxation's first steps, and DFT finished it. No distortion of lower symmetry was looked for, except any that an order of spins or orbitals brings, so the crystal may be unstable against one.", "The hull is built from a list of measured and predicted phases of these elements, in the same method. Most of those were relaxed by a learned potential and then loosely by DFT, which in a few left the potential's cell as it was.", "In our tests the cohesive energies of 22 transition metals missed by 0.4 eV per atom on average, and a compound carries its elements' errors in proportion.", "The states at the Fermi level are averaged over about 0.1 eV.", "A label such as Pd1 counts that element's sites, in the structure's order.", "Our list of phases has no other structure of this formula, so none was compared.", "r²SCAN can give a metal moments that are too large, or that the real one lacks, and can choose the wrong order."], "caution": "Some of these results are doubtful; see the notes after them.", "values": {"formation_energy_eV_per_atom": -0.393, "energy_above_hull_meV_per_atom": 19, "cohesive_energy_eV_per_atom": 4.24, "band_gap_eV": 0.0, "states_at_fermi_level_per_eV_per_atom": 0.77, "unenhanced_sommerfeld_coefficient_mJ_per_K2_per_mol_of_atoms": 1.83, "density_g_per_cm3": 10.66, "volume_Å3_per_atom": 14.77, "magnetic_order": "ferromagnetic", "kind_of_order_is_decided_in_this_method": false, "net_moment_μB_per_formula_unit": 9.82, "dimensions_of_bonding": 3, "is_polar": false, "nearest_neighbours_Å": {"Pd–Ga": 2.73, "Pd–Pd": 2.73, "Mn–Pd": 2.75}, "neighbours": {"Mn": "12 Pd (4 at 2.75 and 8 at 2.76 Å) [cuboctahedron]", "Pd1": "8 Pd at 2.73 Å and 4 Ga at 2.76 Å [cuboctahedron]", "Pd2": "8 Pd (4 at 2.75 and 4 at 2.76 Å) and 4 Mn at 2.76 Å [cuboctahedron]", "Pd3": "8 Pd (4 at 2.75 and 4 at 2.76 Å) and 4 Mn at 2.76 Å [cuboctahedron]", "Pd4": "8 Pd (2 at 2.73 and 6 at 2.76 Å), 2 Ga at 2.73 Å and 2 Mn at 2.75 Å [cuboctahedron]", "Ga": "12 Pd (8 at 2.73 and 4 at 2.76 Å) [cuboctahedron]"}, "shortest_distances_of_other_pairs_Å": {"Mn–Ga": 3.85, "Mn–Mn": 3.91, "Ga–Ga": 3.91}, "lowest_mixture_of_other_formulas": [{"formula": "MnPd3", "space_group": "I4/mmm", "share_of_atoms": 0.467, "formation_energy_eV_per_atom": -0.364, "structure_is_from": "the Materials Project"}, {"formula": "Pd13Ga5", "space_group": "C2/m", "share_of_atoms": 0.3, "formation_energy_eV_per_atom": -0.558, "structure_is_from": "the Materials Project"}, {"formula": "Mn3Pd11", "space_group": "Cmmm", "share_of_atoms": 0.233, "formation_energy_eV_per_atom": -0.321, "structure_is_from": "our own calculations"}], "energy_above_that_mixture_meV_per_atom": 19}, "structure": {"cell": {"a": 3.908, "c": 11.605}, "sites": [["Mn", "2g", 0, 0, 0.3316], ["Pd", "1c", 0.5, 0.5, 0], ["Pd", "2e", 0, 0.5, 0.5], ["Pd", "2h", 0.5, 0.5, 0.3328], ["Pd", "4i", 0, 0.5, 0.1645], ["Ga", "1a", 0, 0, 0]], "relaxed_in": "r²SCAN", "before_relaxation": {"source": "a guess, made by putting other elements into a known structure and scaling its cell", "space_group": "P4/mmm", "cell": {"a": 3.911, "c": 11.745}, "sites": [["Mn", "2g", 0, 0, 0.3374], ["Pd", "1c", 0.5, 0.5, 0], ["Pd", "2e", 0, 0.5, 0.5], ["Pd", "2h", 0.5, 0.5, 0.3393], ["Pd", "4i", 0, 0.5, 0.1783], ["Ga", "1a", 0, 0, 0]]}}, "notes_on_the_results": {"notes": ["The formation energy is relative to antiferromagnetic δ-Mn (lower in r²SCAN than its usual form), fcc Pd (ferromagnetic in r²SCAN, unlike the real metal; the moments lower that metal by about 10 meV per Pd atom) and α-Ga.", "The magnetic order is undecided, since the lowest states are too close to rank with confidence."]}, "run_times": {"relaxation_and_ground_state": ["The learned potential PET-OMat, first guess at the structure, which DFT may not use (12 atoms): 8 s on 4 vCPUs (Intel Xeon).", "r²SCAN single point, 3 runs (12 atoms, spin-polarised): from 18 s (50 k-points) to 58 s (256 k-points, light settings) on 4 vCPUs (Intel Xeon), summing to 1.8 min.", "r²SCAN single point, 14 runs (spin-polarised): from 10 s (24 atoms, 128 k-points, light settings) to 61 s (48 atoms, 64 k-points, light settings) on 16 vCPUs, summing to 6.2 min.", "r²SCAN relaxation (12 atoms, 200 k-points, spin-polarised, 5 steps): 14 s on 16 vCPUs (Intel Xeon).", "r²SCAN single point with band energies (12 atoms, 648 k-points, bands at 126 k-points, spin-polarised): 19 s on 16 vCPUs (AMD EPYC).", "Together these used 1.9 vCPU-hours."]}}